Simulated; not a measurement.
{"formula": "Ca3Ni2As3", "space_group": "Cmcm", "property": "plasma frequency and Fermi velocity", "method": {"name": "r²SCAN", "program": "The DFT code and BoltzTraP2 26.3.1", "known_error": "In our tests on 28 metals, its plasma frequencies missed the measured ones by 13% in the median and were mostly too high, most of all in the magnets Fe and FeSn, at 1.7 and 2.6 times the measured."}, "notes": ["BoltzTraP2 interpolated the bands from 836 irreducible k-points. The sums over the Fermi surface are at 300 K, without spin–orbit coupling. The plasma frequency is Drude's, unscreened. All electrons are taken to have one mean free path λ, which isn't calculated. Correlations that make electrons heavier are left out."], "structure": {"cell": {"a": 4.144, "b": 10.793, "c": 14.066}, "sites": [["Ca", "4c", 0, 0.1439, 0.25], ["Ca", "8f", 0, 0.4209, 0.1062], ["Ni", "8f", 0, 0.2804, 0.5952], ["As", "4c", 0, 0.8383, 0.25], ["As", "8f", 0, 0.1413, 0.0433]], "relaxed_in": "r²SCAN", "starting_structure": "a calculated one from the Alexandria database"}, "values": {"plasma_frequency_eV": 3.34, "rms_fermi_velocity_1e5_m_per_s": 4.26, "resistivity_times_mean_free_path_1e-16_ohm_m2": 19.7, "lowest_plasma_frequency_eV": 2.2, "highest_plasma_frequency_eV": 4.45, "resistivity_times_mean_free_path_along_best_axis_1e-16_ohm_m2": 11.5, "resistivity_times_mean_free_path_along_worst_axis_1e-16_ohm_m2": 43.9}, "ground_state": {"method": "r²SCAN", "program": "dft", "energy_above_hull_meV_per_atom": 58, "magnetic_order": "none"}, "notes_on_the_results": {"notes": ["The plasma frequency is 4.45 eV along a, 2.99 along c and 2.20 along b, with a root mean square of 3.34. On their own k-mesh, these sums have 0.46 states per eV and atom at the Fermi level.", "The resistivity times λ is 11.5 × 10⁻¹⁶ Ω m² along a, 23.2 along c and 43.9 along b, with a harmonic mean of 19.7."]}, "run_times": {"this_property": ["r²SCAN single point with band energies, 7 runs (16 atoms, 180 k-points): from 17 s (bands at 60 k-points) to 61 s (bands at 320 k-points) on 16 vCPUs, summing to 5.2 min.", "BoltzTraP2, band interpolation and Boltzmann transport, 4 runs (16 atoms): from 3 s (9 bands, 60 irreducible k-points) to 6 s (10 bands, 836 irreducible k-points) on 4 vCPUs (AMD EPYC), summing to 16 s.", "Together these used 83 vCPU-minutes."]}}